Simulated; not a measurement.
{"formula": "NaB15", "space_group": "Imma", "property": "relaxed structure and ground state", "method": {"name": "rVV10", "program": "VASP 6.6.1", "in_general": "The crystal is relaxed with density functional theory in VASP, a plane-wave PAW code, using rVV10, a nonlocal van der Waals functional, with spin. DFT starts from a learned potential's guess (PET-MAD or PET-OMat) where that lies near the starting structure, and from the starting structure too where the guess goes far. A few collinear magnetic orders are tried wherever a moment survives, and the relaxation keeps the starting symmetry unless such an order lowers it. All this is at 0 K, for perfectly ordered crystals, without zero-point energy, spin–orbit coupling or a Hubbard U. VASP gives the energies, forces and stresses, and our own optimiser moves the atoms and the cell, with the stress corrected for the finite cutoff."}, "structure": {"cell": {"a": 5.848, "b": 10.283, "c": 8.45}, "sites": [["Na", "4e", 0, 0.25, 0.1629], ["B", "4e", 0, 0.25, 0.7562], ["B", "8h", 0, 0.1029, 0.6511], ["B", "8h", 0, 0.1455, 0.8971], ["B", "8h", 0, 0.1648, 0.452], ["B", "16j", 0.1605, 0.0469, 0.3344], ["B", "16j", 0.2474, 0.0815, 0.5355]], "relaxed_in": "rVV10", "starting_structure": "a calculated one from the Materials Project", "before_relaxation": {"space_group": "Imma", "cell": {"a": 5.837, "b": 10.263, "c": 8.427}, "sites": [["Na", "4e", 0, 0.25, 0.1617], ["B", "4e", 0, 0.25, 0.7557], ["B", "8h", 0, 0.1026, 0.6514], ["B", "8h", 0, 0.1452, 0.8965], ["B", "8h", 0, 0.1648, 0.4522], ["B", "16j", 0.1605, 0.0471, 0.3343], ["B", "16j", 0.2473, 0.0815, 0.5357]]}}, "values": {"volume_Å3_per_atom": 7.94, "density_g_per_cm3": 2.42, "formation_energy_eV_per_atom": -0.068, "band_gap_eV": 0.0, "magnetic_order": "none"}, "notes_on_the_results": {"notes": ["Relaxed NaB₁₅: space group Imma, 32 atoms in the primitive cell, 7.94 Å³ per atom, 2.42 g/cm³", "Neighbours: Na has 16 B at 2.49 to 2.88 Å [4 more B at 3.20 Å]. B1 has 4 B (2 at 1.60 and 2 at 1.75 Å). B2 has 7 B (6 at 1.75 to 1.81 and 1 at 2.12 Å). B3 has 5 B (3 at 1.60 to 1.71 and 2 at 2.12 to 2.15 Å) and 1 Na at 2.49 Å. B4 has 6 B at 1.75 to 1.83 Å and 1 Na at 2.59 Å. B5 has 6 B at 1.77 to 1.88 Å and 2 Na at 2.71 and 2.88 Å. B6 has 6 B at 1.71 to 1.82 Å and 1 Na at 2.83 Å. The shortest Na–Na distance is 3.27 Å.", "Formation energy: −0.068 eV per atom, from bcc Na (space group Im-3m) and α-rhombohedral B (space group R-3m).", "Magnetism: no moments survive from a start with parallel spins.", "Band gap (rVV10): none, as the valence and conduction bands overlap, by at least 0.07 eV. The density of states at the Fermi level, averaged over about 0.1 eV, is under 0.02 per eV per atom."]}, "run_times": {"this_calculation": ["The learned potential PET-MAD, first guess at the structure, which DFT may not use (32 atoms): 14 s on 4 vCPUs (Intel Xeon).", "VASP, rVV10 single point, 2 runs (32 atoms): 37 s (3×3×3 k-mesh, spin-polarised, light settings) and 85 s (75 k-points) on 32 vCPUs (Intel Xeon).", "The learned potential PET-OMat, finite-difference Hessian to precondition DFT's relaxation (32 atoms): 13 s on 4 vCPUs (AMD EPYC).", "VASP, rVV10 relaxation (32 atoms, 45 k-points, 5 steps): 5.3 min on 32 vCPUs (Intel Xeon).", "VASP, rVV10 single point with band energies (32 atoms, 75 k-points, bands at 429 k-points): 6.4 min on 32 vCPUs (Intel Xeon).", "Together these used 7.4 vCPU-hours."]}}